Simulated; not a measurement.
{"formula": "BaPbHgO2Br2", "space_group": "Cm", "property": "refractive index and optical absorption", "method": {"name": "r²SCAN+rVV10 by independent particles, moved to HSE06's gap, without excitons, local fields, phonons or spin–orbit coupling", "program": "dft", "known_error": "In our tests on 54 crystals with direct gaps over 1.2 eV, it missed the refractive index measured below the gap by 3% on average, while Abbe numbers were about a quarter too high, and absorption near the edge was often only half the measured."}, "notes": ["If p, d or f levels of Pb and Hg form a band edge, spin–orbit coupling mixes them, which can shrink the spread between polarisations.", "The onsets share the error of HSE06's gap. In our tests on ten halides of Tl or Pb, HSE06 without spin–orbit coupling missed the measured gap by 0.3 eV on average, either way.", "In our tests on five halides of Tl or Pb, HSE06's gap with the coupling was 0.4 to 1.0 eV narrower than the measured one.", "Coordinates of k are in the reciprocal axes of the conventional cell.", "The remaining notes are on the crystal's structure and ground state.", "The gap in r²SCAN+rVV10 is typically 20 to 30% too narrow, by our tests.", "With spin–orbit coupling a gap in r²SCAN+rVV10 is usually too narrow, so it needn't be nearer the real one than the gap without."], "caution": "Some of these results are doubtful; see the notes after them.", "values": {"refractive_index_at_long_wavelengths": 2.1, "electronic_permittivity": 4.41, "refractive_index_at_589_nm": 2.17, "refractive_index_at_589_nm_by_polarisation": {"nearly perpendicular to the ab plane": 2.14, "along b": 2.17, "at 6° from a": 2.21}, "birefringence_at_long_wavelengths": 0.067, "birefringence_at_589_nm": 0.072, "abbe_number": 21, "onset_of_direct_absorption_at_1_per_μm_eV": 3.88, "onset_above_band_gap_eV": 0.02, "onset_of_direct_absorption_at_10_per_μm_eV": 4.37, "direct_absorption_at_589_nm_per_μm": 0, "efficiency_of_an_ideal_solar_cell_0.5_μm_thick_by_direct_absorption_percent": 0.1}, "structure": {"cell": {"a": 11.955, "b": 4.117, "c": 8.269, "beta": 122.51}, "sites": [["Ba", "2a", 0, 0, 0], ["Pb", "2a", 0.3731, 0, 0.5222], ["Hg", "2a", 0.1763, 0, 0.7279], ["O", "2a", 0.3649, 0, 0.7928], ["O", "2a", 0.9885, 0, 0.666], ["Br", "2a", 0.6021, 0, 0.3809], ["Br", "2a", 0.7495, 0, 0.0779]], "relaxed_in": "r²SCAN+rVV10", "starting_structure": "a calculated one from the Open Quantum Materials Database"}, "ground_state": {"method": "r²SCAN+rVV10", "program": "dft", "energy_above_hull_meV_per_atom": 0, "magnetic_order": "none"}, "notes_on_the_results": {"notes": ["Every transition is moved up by 0.69 eV, which makes the least direct gap 3.86 eV, as in HSE06. That is also its band gap.", "The transition across r²SCAN+rVV10's least direct gap, at the zone-boundary point k = (0, 0, 0.5), is allowed: its Kane energy 2|p|²/m is 1.52 eV, as a mean over polarisations.", "Some polarisation reaches 1 per μm at 3.86 eV, and at 4.09 eV all of them do, a spread of 0.22 eV. The first polarisation lies nearly perpendicular to the ab plane and the last along b, 90° apart.", "Up to 11 eV, the mean ε₂, smoothed by 0.1 eV, has peaks of 5.7 at 6.1 eV and 6.5 at 7.1 eV.", "Spin–orbit coupling, which is left out, narrows the least direct gap by 0.21 eV, and may move the onsets by as much."]}, "run_times": {"this_property": ["HSE06 single point with band energies (7 atoms, 36 k-points, bands at 5 k-points): 16 s on 16 vCPUs (Intel Xeon).", "r²SCAN+rVV10 single point with independent-particle optics (7 atoms, 108 k-points, 72 bands, k·p interpolation between the k-points): 80 s on 4 vCPUs (Intel Xeon).", "r²SCAN+rVV10 single point with independent-particle optics (7 atoms, 108 k-points, 1 k-point for the optics, 20 empty bands): 40 s on 4 vCPUs (Intel Xeon).", "Together these used 12 vCPU-minutes."]}}